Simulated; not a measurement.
{"formula": "KAlMo2O8", "space_group": "P-3m1", "property": "relaxed structure and formation energy", "method": {"name": "r²SCAN", "program": "dft", "known_error": "On oxides and halides in our tests, it missed measured formation enthalpies by 0.07 eV per atom and volumes by 1% on average. Its competing phases and elements may have used any of our builds. Put on one zero, their energies agreed within 0.13 meV per atom in nine of ten, but about one magnetic run in fifty ended in another state."}, "notes": ["A learned potential took the relaxation's first steps, and DFT finished it. No distortion of lower symmetry was looked for, except any that an order of spins or orbitals brings, so the crystal may be unstable against one.", "The hull is built from a list of measured and predicted phases of these elements, in the same method. Most of those were relaxed by a learned potential and then loosely by DFT, which in a few left the potential's cell as it was.", "In our tests the cohesive energies of 22 transition metals missed by 0.4 eV per atom on average, and a compound carries its elements' errors in proportion.", "A label such as O1 counts that element's sites, in the structure's order.", "The formation energy is relative to bcc K, fcc Al, bcc Mo and O₂ molecules.", "Our list of phases has no other structure of this formula, so none was compared.", "In a wide-gap oxide of Ti, V, Nb, Ta, Mo or W, the gap in r²SCAN is typically 0 to 15% below the measured edge of absorption, by our tests."], "structure": {"cell": {"a": 5.554, "c": 7.024}, "sites": [["K", "1a", 0, 0, 0], ["Al", "1b", 0, 0, 0.5], ["Mo", "2d", "1/3", "2/3", 0.2618], ["O", "2d", "1/3", "2/3", 0.0166], ["O", "6i", 0.158, 0.842, 0.341]], "relaxed_in": "r²SCAN", "before_relaxation": {"source": "a calculated one from the Materials Project", "space_group": "P-3m1", "cell": {"a": 5.638, "c": 7.318}, "sites": [["K", "1a", 0, 0, 0], ["Al", "1b", 0, 0, 0.5], ["Mo", "2d", "1/3", "2/3", 0.2703], ["O", "2d", "1/3", "2/3", 0.0311], ["O", "6i", 0.1571, 0.8429, 0.3457]]}}, "values": {"formation_energy_eV_per_atom": -2.439, "energy_above_hull_meV_per_atom": 0, "cohesive_energy_eV_per_atom": 5.64, "band_gap_eV": 4.36, "gap_is_direct": true, "least_direct_gap_eV": 4.36, "density_g_per_cm3": 3.42, "volume_Å3_per_atom": 15.64, "magnetic_order": "none", "dimensions_of_bonding": 3, "is_polar": false, "nearest_neighbours_Å": {"Mo–O": 1.72, "Al–O": 1.89, "K–O": 2.84}, "neighbours": {"K": "12 O (6 at 2.84 and 6 at 3.21 Å)", "Al": "6 O at 1.89 Å [AlO₆ octahedron]", "Mo": "4 O (1 at 1.72 and 3 at 1.78 Å) [MoO₄ tetrahedron]", "O1": "1 Mo at 1.72 Å and 3 K at 3.21 Å", "O2": "1 Mo at 1.78 Å, 1 Al at 1.89 Å (Mo–O–Al 162°) and 1 K at 2.84 Å"}, "shortest_distances_of_other_pairs_Å": {"K–Al": 3.51, "Al–Mo": 3.62, "K–Mo": 3.7}, "lowest_mixture_of_other_formulas": [{"formula": "Al2Mo3O12", "space_group": "Pbcn", "share_of_atoms": 0.472, "formation_energy_eV_per_atom": -2.462, "structure_is_from": "the Materials Project"}, {"formula": "K2Mo2O7", "space_group": "P-1", "share_of_atoms": 0.458, "formation_energy_eV_per_atom": -2.25, "structure_is_from": "the Materials Project"}, {"formula": "Al2O3", "space_group": "R-3c", "share_of_atoms": 0.069, "formation_energy_eV_per_atom": -3.308, "structure_is_from": "the Materials Project"}], "energy_above_that_mixture_meV_per_atom": -15}, "measured": ["The measured highest Raman-active phonon that isn't an LO mode is 1003 cm⁻¹, at room temperature, by Raman spectroscopy, on a polycrystal (Wang et al., Materials, 2017).", "Measured: density 3.42 g/cm³ (directly measured density).", "Measured: density 3.4 g/cm³ (X-ray density)."], "notes_on_the_results": {"notes": ["Through its 6 O, Al shares corners with 6 Mo. Through its 4 O, Mo shares corners with 3 Al. That count leaves out K.", "The relaxed crystal is itself among the listed phases, one from the Materials Project, and the Materials Project or the COD lists a sample in its space group.", "No moments survive from a start with parallel spins.", "The band gap is direct, at Γ."]}, "run_times": {"relaxation_and_ground_state": ["r²SCAN single point, 2 runs (12 atoms): 10 s (288 k-points) and 11 s (4×4×4 k-mesh, spin-polarised) on 4 vCPUs (AMD EPYC).", "r²SCAN relaxation (12 atoms, 4×4×4 k-mesh, 6 steps): 9 s on 4 vCPUs (AMD EPYC).", "r²SCAN single point with band energies, 2 runs (12 atoms, 4×4×4 k-mesh): 7 s (bands at 7 k-points) and 9 s (bands at 38 k-points) on 4 vCPUs (AMD EPYC).", "Together these used 3.1 vCPU-minutes."]}}